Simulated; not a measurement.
{"series": "Core levels after a step on bare Mo(110): SiL₄ dissociates at its bond to L", "what_changes": "the ligand L", "about": "These values are gathered from the members' own records, and the series may have further members that aren't given here. A pair of members is compared in the methods that have both. The methods disagree on it if two put it in opposite orders, each by more than any stated margin, and it's otherwise too close to tell if one is within that margin. Signs are counted likewise. A percentage is null where the mean size is within the margin. Agreement between methods doesn't show that they're right.", "quantities": [{"quantity": "Si 2p3/2 binding energy from the Fermi level, in eV", "methods_and_checks": ["Plane-wave PAW DFT in VASP 6.6.1, as the difference of total energies with and without a core hole, corrected on a surface for the hole's periodic images. Each functional takes the same structure, which r²SCAN+rVV10 in our DFT code relaxed, mostly from a learned potential's proposal. Each element's binding energies are tied to one measured line, so the functionals' agreement on their size shows little, and it's their changes between members that test them. The runs have a frozen core, and on our test molecules r²SCAN's 2p shifts of Al, Si, P and S were on average 6 to 7% larger than all-electron PySCF's, by up to 0.6 eV, and some metals' were off by as large a share or more. A small shift whose initial- and final-state parts nearly cancel can be off by a larger one. A member with unlike atoms of an element gives the sort that its note names. Unless the quantity names an element, that atom can be of another element from one member to the next, as the one that binds comes first. Outside metals each face has its own zero, its vacuum level, so a change of binding energy between faces includes that of their potentials, and spectra wouldn't show it as it stands. Members can differ in their site and coverage, and their own records have the known errors."], "members": [{"member": "Cl", "note": "2p3/2 of Si in Cl3Si, bonded to 3 Cl, and to 2 Mo of the surface; its own record has a doubt; its sort is unchecked against measurements", "r²SCAN": 101.19, "RPBE": 101.12, "PBEsol": 101.17}, {"member": "H", "note": "2p3/2 of Si in SiH3, bonded to 3 H, and to 3 Mo of the surface; its sort is unchecked against measurements", "r²SCAN": 99.69, "RPBE": 99.74, "PBEsol": 99.78}], "agreement": {"margin": 0.1, "all methods": {"on_each_member's_sign": {"agree": 2, "disagree": 0}, "on_each_pair's_order": {"agree": 1, "disagree": 0}}, "RPBE against r²SCAN": {"on_each_member's_sign": {"agree": 2, "disagree": 0}, "on_each_pair's_order": {"agree": 1, "disagree": 0}, "mean_difference": -0.01, "mean_absolute_difference_as_percent_of_the_mean_size": 0.1, "mean_absolute_difference_in_changes_between_members_as_percent_of_their_mean_size": 8.0}, "PBEsol against r²SCAN": {"on_each_member's_sign": {"agree": 2, "disagree": 0}, "on_each_pair's_order": {"agree": 1, "disagree": 0}, "mean_difference": 0.035, "mean_absolute_difference_as_percent_of_the_mean_size": 0.1, "mean_absolute_difference_in_changes_between_members_as_percent_of_their_mean_size": 7.3}}}, {"quantity": "shift from the substrate's own line, of a surface atom that the species has changed, in eV", "methods_and_checks": ["Plane-wave PAW DFT in VASP 6.6.1, as the difference of total energies with and without a core hole, corrected on a surface for the hole's periodic images. Each functional takes the same structure, which r²SCAN+rVV10 in our DFT code relaxed, mostly from a learned potential's proposal. Each element's binding energies are tied to one measured line, so the functionals' agreement on their size shows little, and it's their changes between members that test them. The runs have a frozen core, and on our test molecules r²SCAN's 2p shifts of Al, Si, P and S were on average 6 to 7% larger than all-electron PySCF's, by up to 0.6 eV, and some metals' were off by as large a share or more. A small shift whose initial- and final-state parts nearly cancel can be off by a larger one. A member with unlike atoms of an element gives the sort that its note names. Unless the quantity names an element, that atom can be of another element from one member to the next, as the one that binds comes first. Outside metals each face has its own zero, its vacuum level, so a change of binding energy between faces includes that of their potentials, and spectra wouldn't show it as it stands. Members can differ in their site and coverage, and their own records have the known errors."], "members": [{"member": "Cl", "note": "3d5/2 of surface Mo bonded to 10 Mo, and to Si of the species; its own record has a doubt; its sort is unchecked against measurements", "r²SCAN": -0.48, "RPBE": -0.46, "PBEsol": -0.47}, {"member": "H", "note": "3d5/2 of surface Mo bonded to H and 10 Mo, and to Si of the species; its sort is unchecked against measurements", "r²SCAN": -0.24, "RPBE": -0.24, "PBEsol": -0.26}], "agreement": {"margin": 0.1, "all methods": {"on_each_member's_sign": {"agree": 2, "disagree": 0}, "on_each_pair's_order": {"agree": 1, "disagree": 0}}, "RPBE against r²SCAN": {"on_each_member's_sign": {"agree": 2, "disagree": 0}, "on_each_pair's_order": {"agree": 1, "disagree": 0}, "mean_difference": 0.01, "mean_absolute_difference_as_percent_of_the_mean_size": 2.8, "mean_absolute_difference_in_changes_between_members_as_percent_of_their_mean_size": 8.3}, "PBEsol against r²SCAN": {"on_each_member's_sign": {"agree": 2, "disagree": 0}, "on_each_pair's_order": {"agree": 1, "disagree": 0}, "mean_difference": -0.005, "mean_absolute_difference_as_percent_of_the_mean_size": 4.2, "mean_absolute_difference_in_changes_between_members_as_percent_of_their_mean_size": 12.5}}}]}